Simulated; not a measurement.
{"material": "amorphous Mg₀.₆Ti₀.₄O₁.₄ on Si", "family": "amorphous insulators on silicon, germanium and other cubic channels", "design": {"channel": "Si", "host": "Mg", "guest": "Ti", "share": 0.4, "nitrogen": 0}, "what": "one periodic stack of amorphous Mg₀.₆Ti₀.₄O₁.₄ and Si(001), with two interfaces", "formula": "Mg33Ti22O93Si88", "method": "A stack is periodic, with two abrupt interfaces on Si(001), and has no native oxide, interlayer, hydrogen or fixed charge. The insulator has just enough extra anions to take the electrons of the faces' cut bonds. The insulator was melted and quenched between the faces by the learned potential PET-MAD, with every mass set to 25 u, under restraints that keep the channel whole, its back bonds free of anions, the anions apart and the film unpolarised. Then r²SCAN relaxed it for up to about eight steps at one k-point, with the channel's inner planes held, and lined up the two sides by the potentials at their atoms. The insulator's edges are medians over 6 cells of the glass alone, which PET-MAD quenched and r²SCAN relaxed. They are from PBE0 with 1/ε∞ of exact exchange, in one snapshot of PET-MAD's zero-point and 300 K vibrations. The channel's edges are HSE06's at r²SCAN's lattice, with the valence edge raised as spin–orbit coupling raises r²SCAN's. The code is our DFT code, but for the channel's lattice and spin–orbit shift and the glass's ε∞, which are VASP's.", "check_against_measurements": {"summary": "This method failed its check, against internal photoemission from one group on 12 channels and photoemission from seven groups on silicon. Between channels, a change in the insulator's conduction edge over the channel's valence edge was 0.68 eV off (root mean square), where 0.5 was allowed and predicting no change gives 0.70. A change of insulator was 0.69 eV off for electrons, against 0.64, and 0.87 for holes, against 0.92. Without silica, both were about twice as far off as predicting no change. Against internal photoemission, the conduction edges of insulators other than silica lay 0.5 eV too low on silicon, on average, and 0.5 eV too high on germanium. Barriers for holes were 0.7 eV too high on average, and Al₂O₃'s and HfO₂'s on silicon 0.9 to 2.3 eV too high. Nine of the alloy channels weren't compared, SiGe among them. The channel's gap, which the barrier for electrons subtracts, is unchecked, as are the density, the permittivity and the bonds.", "properties": {}}, "caveats": ["The potential feels no long-range field, and it sets where the ions near the interface end up, and so the interface's dipole. Melting eight pairs again in r²SCAN moved their mean barriers by up to 0.7 eV, and the standard errors leave that out.", "A stack has a gap if r²SCAN gives it over 0.3 eV at its one k-point. The others are averaged in, and the mean is unsound if they are the majority.", "By our own rule, a cell is partly crystallised if its cations' strongest Bragg peak is over half a perfect crystal's. Glassy ones have 0.15 to 0.4 of it, and some lie between.", "The hybrid's gaps of these glasses can miss those of real films by about 2 eV either way. Silica's is 9.9 eV against a measured 8.9 (Afanas'ev and Stesmans, 2000)."], "against_photoemission": "This very pair wasn't compared. In the check's MgO on Si, the insulator's conduction edge over the channel's valence edge is 0.80 eV below one group's measured value, and the barrier for holes is 0.31 eV above what follows from that group's gap of the insulator. This design may miss by another amount.", "this_stack": {"electron_barrier_ev": 1.289, "hole_barrier_ev": 3.45, "r2scan_gap_at_one_k_point_ev": 0.978}, "mean_of_all_stacks": {"electron_barrier_ev": 1.045, "hole_barrier_ev": 3.691, "percent_with_a_gap": 90.0}, "partly_crystallised": false, "strongest_bragg_peak_of_the_cations": 0.185, "mean_atom_of_the_channel_faces": {"bonds_to_insulator_anions": 2.0, "bonds_to_insulator_cations": 0.188, "bonds_along_the_face": 0.0, "share_with_under_four_bonds": 0.0}, "largest_force_left_ev_angstrom": 0.064, "quench_ps": 14.1, "structure_from_learned_potential": {"lattice_angstrom": [[10.88, 0.0, 0.0], [0.0, 10.88, 0.0], [0.0, 0.0, 31.215]], "sites_fractional": [["Si", 0.9636, 0.0008, 0.4416], ["Si", 0.2671, 0.2711, 0.4302], ["Si", 0.9887, 0.4891, 0.4305], ["Si", 0.2749, 0.7792, 0.4388], ["Si", 0.4829, 0.9892, 0.4346], ["Si", 0.7803, 0.2871, 0.4448], ["Si", 0.4726, 0.4817, 0.4369], ["Si", 0.7782, 0.7687, 0.4446], ["Si", 0.1227, 0.3743, 0.3879], ["Si", 0.3767, 0.1261, 0.3897], ["Si", 0.1215, 0.8879, 0.3989], ["Si", 0.3725, 0.6297, 0.3936], ["Si", 0.6263, 0.3775, 0.3971], ["Si", 0.8654, 0.1356, 0.3948], ["Si", 0.628, 0.8695, 0.3971], ["Si", 0.8725, 0.6326, 0.3931], ["Si", 0.9967, 0.2456, 0.348], ["Si", 0.2459, 0.0002, 0.3494], ["Si", 0.0043, 0.7557, 0.3511], ["Si", 0.25, 0.5049, 0.3481], ["Si", 0.5071, 0.2525, 0.3494], ["Si", 0.7461, 0.0011, 0.351], ["Si", 0.5031, 0.7499, 0.3501], ["Si", 0.7475, 0.5025, 0.3504], ["Si", 0.125, 0.125, 0.305], ["Si", 0.375, 0.375, 0.305], ["Si", 0.125, 0.625, 0.305], ["Si", 0.375, 0.875, 0.305], ["Si", 0.625, 0.125, 0.305], ["Si", 0.875, 0.375, 0.305], ["Si", 0.625, 0.625, 0.305], ["Si", 0.875, 0.875, 0.305], ["Si", 0.0, 0.0, 0.2614], ["Si", 0.25, 0.25, 0.2614], ["Si", 0.0, 0.5, 0.2614], ["Si", 0.25, 0.75, 0.2614], ["Si", 0.5, 0.0, 0.2614], ["Si", 0.75, 0.25, 0.2614], ["Si", 0.5, 0.5, 0.2614], ["Si", 0.75, 0.75, 0.2614], ["Si", 0.125, 0.375, 0.2178], ["Si", 0.375, 0.125, 0.2178], ["Si", 0.125, 0.875, 0.2178], ["Si", 0.375, 0.625, 0.2178], ["Si", 0.625, 0.375, 0.2178], ["Si", 0.875, 0.125, 0.2178], ["Si", 0.625, 0.875, 0.2178], ["Si", 0.875, 0.625, 0.2178], ["Si", 0.0, 0.25, 0.1743], ["Si", 0.25, 0.0, 0.1743], ["Si", 0.0, 0.75, 0.1743], ["Si", 0.25, 0.5, 0.1743], ["Si", 0.5, 0.25, 0.1743], ["Si", 0.75, 0.0, 0.1743], ["Si", 0.5, 0.75, 0.1743], ["Si", 0.75, 0.5, 0.1743], ["Si", 0.125, 0.125, 0.1307], ["Si", 0.375, 0.375, 0.1307], ["Si", 0.125, 0.625, 0.1307], ["Si", 0.375, 0.875, 0.1307], ["Si", 0.625, 0.125, 0.1307], ["Si", 0.875, 0.375, 0.1307], ["Si", 0.625, 0.625, 0.1307], ["Si", 0.875, 0.875, 0.1307], ["Si", 0.9987, 0.998, 0.0887], ["Si", 0.2516, 0.2497, 0.0854], ["Si", 0.0027, 0.4956, 0.0857], ["Si", 0.2476, 0.7549, 0.0877], ["Si", 0.4993, 0.9962, 0.0863], ["Si", 0.7455, 0.2583, 0.0872], ["Si", 0.5007, 0.4988, 0.0864], ["Si", 0.7526, 0.7508, 0.086], ["Si", 0.1343, 0.379, 0.0395], ["Si", 0.3665, 0.1117, 0.0418], ["Si", 0.1158, 0.8723, 0.0434], ["Si", 0.38, 0.6356, 0.0466], ["Si", 0.6227, 0.377, 0.0389], ["Si", 0.876, 0.1296, 0.0491], ["Si", 0.6288, 0.8771, 0.0417], ["Si", 0.8742, 0.6185, 0.0423], ["Si", 0.0171, 0.226, 0.0045], ["Si", 0.2183, 0.0043, 0.9961], ["Si", 0.0219, 0.7188, 1.0], ["Si", 0.2527, 0.5313, 0.9997], ["Si", 0.5134, 0.2185, 0.002], ["Si", 0.7433, 0.025, 0.0033], ["Si", 0.5163, 0.7367, 0.9989], ["Si", 0.7289, 0.5289, 0.9952], ["Mg", 0.6687, 0.8575, 0.7569], ["O", 0.6519, 0.8266, 0.8191], ["O", 0.9613, 0.4848, 0.889], ["Ti", 0.9272, 0.1267, 0.8214], ["Ti", 0.3835, 0.5673, 0.7471], ["Mg", 0.1644, 0.5467, 0.6677], ["O", 0.9967, 0.7484, 0.7687], ["Mg", 0.6534, 0.6413, 0.826], ["Mg", 0.4068, 0.9302, 0.9118], ["O", 0.5212, 0.5337, 0.4808], ["Ti", 0.1578, 0.9869, 0.8485], ["Mg", 0.8676, 0.6369, 0.906], ["O", 0.1266, 0.1426, 0.8216], ["O", 0.4784, 0.684, 0.7233], ["Ti", 0.559, 0.9558, 0.6081], ["O", 0.1726, 0.2582, 0.5593], ["Ti", 0.6342, 0.559, 0.7227], ["O", 0.1273, 0.3146, 0.7216], ["Mg", 0.6146, 0.1501, 0.9247], ["O", 0.3424, 0.6202, 0.8056], ["Ti", 0.4653, 0.2861, 0.7552], ["O", 0.9773, 0.0815, 0.4849], ["Mg", 0.6101, 0.6237, 0.5196], ["Mg", 0.8239, 0.4026, 0.5326], ["O", 0.8808, 0.2753, 0.5734], ["Mg", 0.3297, 0.8689, 0.5229], ["Mg", 0.149, 0.1694, 0.7593], ["O", 0.0954, 0.4397, 0.8228], ["O", 0.2207, 0.5938, 0.7288], ["O", 0.0983, 0.8604, 0.6275], ["O", 0.7905, 0.5132, 0.9486], ["Mg", 0.1526, 0.4581, 0.8812], ["Ti", 0.2935, 0.2016, 0.5973], ["O", 0.5291, 0.5586, 0.8673], ["O", 0.2363, 0.5018, 0.536], ["Mg", 0.1243, 0.1297, 0.5159], ["O", 0.7515, 0.2523, 0.4945], ["O", 0.2685, 0.8908, 0.7132], ["Mg", 0.8782, 0.663, 0.5452], ["Mg", 0.1771, 0.9828, 0.6695], ["O", 0.1737, 0.2957, 0.9162], ["O", 0.0642, 0.0222, 0.9026], ["O", 0.8153, 0.36, 0.8165], ["O", 0.6663, 0.1039, 0.5675], ["O", 0.5223, 0.6564, 0.5754], ["O", 0.6649, 0.8337, 0.6049], ["Mg", 0.0414, 0.3739, 0.5782], ["O", 0.4823, 0.9523, 0.5496], ["O", 0.1737, 0.1504, 0.6407], ["Mg", 0.9281, 0.9176, 0.9243], ["O", 0.366, 0.3764, 0.4505], ["O", 0.372, 0.3166, 0.6274], ["O", 0.6158, 0.3167, 0.6369], ["O", 0.7497, 0.7107, 0.4915], ["Ti", 0.4412, 0.4613, 0.8305], ["O", 0.3905, 0.793, 0.8723], ["Ti", 0.1287, 0.6067, 0.5173], ["Mg", 0.4784, 0.4625, 0.6478], ["O", 0.3362, 0.4951, 0.9585], ["Mg", 0.7655, 0.219, 0.6198], ["O", 0.6224, 0.0657, 0.6523], ["Ti", 0.0516, 0.188, 0.9159], ["Ti", 0.6805, 0.6586, 0.6074], ["O", 0.6191, 0.6296, 0.9891], ["O", 0.2403, 0.7336, 0.4865], ["O", 0.5785, 0.9898, 0.897], ["O", 0.9823, 0.5107, 0.541], ["O", 0.5006, 0.2997, 0.8204], ["O", 0.766, 0.0032, 0.7381], ["Mg", 0.1637, 0.7623, 0.9268], ["O", 0.3805, 0.8887, 0.4558], ["O", 0.7591, 0.4625, 0.7172], ["O", 0.8239, 0.8364, 0.8828], ["O", 0.9476, 0.2629, 0.9594], ["O", 0.9578, 0.5028, 0.7627], ["O", 0.213, 0.2244, 0.4749], ["Ti", 0.5045, 0.2005, 0.6489], ["O", 0.46, 0.1884, 0.7041], ["O", 0.075, 0.0645, 0.7144], ["O", 0.4113, 0.0855, 0.6151], ["O", 0.8724, 0.8844, 0.4524], ["O", 0.3411, 0.4079, 0.7756], ["O", 0.1155, 0.1184, 0.9842], ["Mg", 0.4334, 0.8375, 0.6968], ["O", 0.8949, 0.1939, 0.6732], ["O", 0.6213, 0.5905, 0.6556], ["O", 0.811, 0.9936, 0.9598], ["O", 0.9582, 0.9964, 0.5655], ["Mg", 0.8018, 0.3235, 0.7537], ["O", 0.6897, 0.2809, 0.8971], ["O", 0.4427, 0.8447, 0.6348], ["O", 0.632, 0.2421, 0.757], ["O", 0.9208, 0.179, 0.7652], ["Ti", 0.3812, 0.705, 0.6046], ["O", 0.8854, 0.3985, 0.4549], ["Ti", 0.9107, 0.6404, 0.7366], ["O", 0.1466, 0.6367, 0.9843], ["O", 0.6316, 0.1241, 0.9895], ["Mg", 0.417, 0.6325, 0.9125], ["O", 0.2388, 0.8758, 0.8023], ["Mg", 0.1674, 0.782, 0.7485], ["Mg", 0.9444, 0.7926, 0.8297], ["Mg", 0.3563, 0.9783, 0.7637], ["Mg", 0.8383, 0.3583, 0.9152], ["O", 0.2016, 0.9855, 0.539], ["Mg", 0.8469, 0.1228, 0.5354], ["Mg", 0.1459, 0.4525, 0.7641], ["O", 0.033, 0.7517, 0.5387], ["Ti", 0.082, 0.8948, 0.5658], ["Ti", 0.5327, 0.105, 0.5312], ["O", 0.1119, 0.8114, 0.8661], ["O", 0.3382, 0.1597, 0.7739], ["Ti", 0.9032, 0.0578, 0.7118], ["Ti", 0.9573, 0.786, 0.6474], ["O", 0.2567, 0.9247, 0.9542], ["O", 0.2351, 0.6242, 0.8912], ["O", 0.8424, 0.6291, 0.8373], ["O", 0.8557, 0.7039, 0.6103], ["Mg", 0.6733, 0.2574, 0.8361], ["O", 0.7449, 0.6965, 0.7391], ["O", 0.0774, 0.5607, 0.4632], ["Ti", 0.0678, 0.2557, 0.6715], ["O", 0.0779, 0.3974, 0.6412], ["Ti", 0.2697, 0.7333, 0.8432], ["O", 0.984, 0.7596, 0.9503], ["O", 0.4568, 0.7704, 0.9533], ["O", 0.3309, 0.3871, 0.8668], ["O", 0.2697, 0.7602, 0.5699], ["O", 0.4639, 0.2339, 0.9531], ["O", 0.9457, 0.2251, 0.8741], ["O", 0.9739, 0.9707, 0.8206], ["Ti", 0.9293, 0.4756, 0.8288], ["O", 0.3283, 0.584, 0.6408], ["O", 0.4808, 0.4438, 0.7129], ["O", 0.9019, 0.9083, 0.6788], ["O", 0.5439, 0.0681, 0.4735], ["Ti", 0.698, 0.9352, 0.8601], ["Mg", 0.3144, 0.2123, 0.8355], ["Mg", 0.6119, 0.0843, 0.7214], ["O", 0.3023, 0.0469, 0.8688], ["Mg", 0.3455, 0.34, 0.9277], ["O", 0.5697, 0.5364, 0.7812], ["O", 0.0051, 0.6585, 0.6846], ["O", 0.5173, 0.9401, 0.7392], ["Mg", 0.2988, 0.3432, 0.5157], ["O", 0.7574, 0.0822, 0.8364], ["O", 0.4125, 0.2178, 0.5431], ["O", 0.7318, 0.5542, 0.5603]]}, "structure_after_r2scan": {"lattice_angstrom": [[10.88, 0.0, 0.0], [0.0, 10.88, 0.0], [0.0, 0.0, 31.215]], "sites_fractional": [["Si", 0.9644, 0.9981, 0.4401], ["Si", 0.2677, 0.2694, 0.4288], ["Si", 0.9889, 0.4878, 0.4291], ["Si", 0.2742, 0.7788, 0.4376], ["Si", 0.4825, 0.9875, 0.4335], ["Si", 0.7804, 0.2857, 0.4429], ["Si", 0.4728, 0.4812, 0.4357], ["Si", 0.7782, 0.7676, 0.4429], ["Si", 0.123, 0.373, 0.3874], ["Si", 0.3774, 0.125, 0.3891], ["Si", 0.1216, 0.8875, 0.3985], ["Si", 0.3719, 0.6295, 0.3933], ["Si", 0.6266, 0.3774, 0.3966], ["Si", 0.8666, 0.1344, 0.3942], ["Si", 0.6277, 0.8685, 0.3967], ["Si", 0.873, 0.6321, 0.3924], ["Si", 0.9967, 0.2452, 0.3474], ["Si", 0.2461, 0.9995, 0.3489], ["Si", 0.0045, 0.7555, 0.3505], ["Si", 0.25, 0.5043, 0.3478], ["Si", 0.5074, 0.2525, 0.3489], ["Si", 0.7463, 0.0006, 0.3505], ["Si", 0.5025, 0.7493, 0.3496], ["Si", 0.7481, 0.5019, 0.3498], ["Si", 0.125, 0.125, 0.305], ["Si", 0.375, 0.375, 0.305], ["Si", 0.125, 0.625, 0.305], ["Si", 0.375, 0.875, 0.305], ["Si", 0.625, 0.125, 0.305], ["Si", 0.875, 0.375, 0.305], ["Si", 0.625, 0.625, 0.305], ["Si", 0.875, 0.875, 0.305], ["Si", 0.0, 0.0, 0.2614], ["Si", 0.25, 0.25, 0.2614], ["Si", 0.0, 0.5, 0.2614], ["Si", 0.25, 0.75, 0.2614], ["Si", 0.5, 0.0, 0.2614], ["Si", 0.75, 0.25, 0.2614], ["Si", 0.5, 0.5, 0.2614], ["Si", 0.75, 0.75, 0.2614], ["Si", 0.125, 0.375, 0.2178], ["Si", 0.375, 0.125, 0.2178], ["Si", 0.125, 0.875, 0.2178], ["Si", 0.375, 0.625, 0.2178], ["Si", 0.625, 0.375, 0.2178], ["Si", 0.875, 0.125, 0.2178], ["Si", 0.625, 0.875, 0.2178], ["Si", 0.875, 0.625, 0.2178], ["Si", 0.0, 0.25, 0.1743], ["Si", 0.25, 0.0, 0.1743], ["Si", 0.0, 0.75, 0.1743], ["Si", 0.25, 0.5, 0.1743], ["Si", 0.5, 0.25, 0.1743], ["Si", 0.75, 0.0, 0.1743], ["Si", 0.5, 0.75, 0.1743], ["Si", 0.75, 0.5, 0.1743], ["Si", 0.125, 0.125, 0.1307], ["Si", 0.375, 0.375, 0.1307], ["Si", 0.125, 0.625, 0.1307], ["Si", 0.375, 0.875, 0.1307], ["Si", 0.625, 0.125, 0.1307], ["Si", 0.875, 0.375, 0.1307], ["Si", 0.625, 0.625, 0.1307], ["Si", 0.875, 0.875, 0.1307], ["Si", 0.0002, 0.9963, 0.0885], ["Si", 0.2527, 0.2477, 0.0853], ["Si", 0.004, 0.4941, 0.0855], ["Si", 0.2494, 0.7524, 0.0874], ["Si", 0.5005, 0.9949, 0.0861], ["Si", 0.7472, 0.256, 0.0869], ["Si", 0.5027, 0.4969, 0.0862], ["Si", 0.7534, 0.7492, 0.0859], ["Si", 0.1349, 0.3759, 0.039], ["Si", 0.3672, 0.1096, 0.0411], ["Si", 0.1171, 0.8695, 0.0428], ["Si", 0.3814, 0.6323, 0.0461], ["Si", 0.6238, 0.3741, 0.0382], ["Si", 0.8773, 0.1265, 0.0484], ["Si", 0.6291, 0.8738, 0.0412], ["Si", 0.8748, 0.6165, 0.0421], ["Si", 0.0188, 0.2219, 0.0037], ["Si", 0.2194, 0.0006, 0.9955], ["Si", 0.0237, 0.7151, 0.9996], ["Si", 0.2541, 0.5272, 0.9996], ["Si", 0.5153, 0.2145, 0.0014], ["Si", 0.7453, 0.0208, 0.003], ["Si", 0.5176, 0.7322, 0.9983], ["Si", 0.7299, 0.526, 0.995], ["Mg", 0.673, 0.8493, 0.7558], ["O", 0.6562, 0.8188, 0.818], ["O", 0.9644, 0.4766, 0.8884], ["Ti", 0.932, 0.1186, 0.8203], ["Ti", 0.3882, 0.559, 0.7464], ["Mg", 0.1681, 0.5394, 0.6673], ["O", 0.0031, 0.7405, 0.7688], ["Mg", 0.657, 0.6335, 0.8257], ["Mg", 0.4103, 0.9237, 0.9115], ["O", 0.5215, 0.5295, 0.4804], ["Ti", 0.1606, 0.9791, 0.8476], ["Mg", 0.8738, 0.6283, 0.9071], ["O", 0.1314, 0.1355, 0.8199], ["O", 0.4821, 0.6756, 0.7224], ["Ti", 0.5616, 0.9474, 0.6061], ["O", 0.1745, 0.2534, 0.5586], ["Ti", 0.638, 0.5503, 0.722], ["O", 0.1314, 0.3058, 0.7207], ["Mg", 0.6193, 0.1423, 0.9246], ["O", 0.3453, 0.6116, 0.805], ["Ti", 0.4687, 0.2772, 0.7543], ["O", 0.9797, 0.0764, 0.4842], ["Mg", 0.6117, 0.6208, 0.5184], ["Mg", 0.8274, 0.3983, 0.5301], ["O", 0.8837, 0.271, 0.5713], ["Mg", 0.3293, 0.8629, 0.5223], ["Mg", 0.1544, 0.1598, 0.7577], ["O", 0.0988, 0.4382, 0.8219], ["O", 0.2247, 0.5853, 0.7282], ["O", 0.0996, 0.854, 0.6265], ["O", 0.7931, 0.5069, 0.9485], ["Mg", 0.1557, 0.452, 0.8806], ["Ti", 0.2963, 0.1964, 0.5958], ["O", 0.5309, 0.5524, 0.8664], ["O", 0.2376, 0.4968, 0.5346], ["Mg", 0.1274, 0.1258, 0.5144], ["O", 0.7537, 0.2487, 0.4928], ["O", 0.2724, 0.8827, 0.712], ["Mg", 0.8794, 0.6605, 0.5434], ["Mg", 0.1791, 0.9745, 0.6687], ["O", 0.1752, 0.2882, 0.9146], ["O", 0.0649, 0.0153, 0.901], ["O", 0.8159, 0.3561, 0.8158], ["O", 0.6672, 0.0978, 0.566], ["O", 0.524, 0.6466, 0.5746], ["O", 0.6675, 0.8253, 0.6017], ["Mg", 0.0434, 0.3699, 0.577], ["O", 0.4832, 0.9447, 0.5484], ["O", 0.1769, 0.1431, 0.6403], ["Mg", 0.9289, 0.9131, 0.9244], ["O", 0.3666, 0.3747, 0.4488], ["O", 0.3753, 0.3102, 0.6264], ["O", 0.619, 0.3085, 0.6345], ["O", 0.7507, 0.7082, 0.4901], ["Ti", 0.4434, 0.4534, 0.8301], ["O", 0.3952, 0.7869, 0.8712], ["Ti", 0.1304, 0.603, 0.5162], ["Mg", 0.4823, 0.4553, 0.6469], ["O", 0.3348, 0.4896, 0.9576], ["Mg", 0.7708, 0.2147, 0.6178], ["O", 0.6233, 0.0563, 0.651], ["Ti", 0.0532, 0.1807, 0.915], ["Ti", 0.6836, 0.6504, 0.6061], ["O", 0.6204, 0.6262, 0.9867], ["O", 0.2403, 0.7307, 0.4853], ["O", 0.5812, 0.9842, 0.8954], ["O", 0.9847, 0.5082, 0.5402], ["O", 0.5041, 0.2925, 0.8197], ["O", 0.7688, 0.9958, 0.7369], ["Mg", 0.1673, 0.757, 0.9267], ["O", 0.3794, 0.8878, 0.4549], ["O", 0.7588, 0.45, 0.7157], ["O", 0.8285, 0.834, 0.8812], ["O", 0.9499, 0.2572, 0.9581], ["O", 0.9593, 0.4943, 0.7612], ["O", 0.2143, 0.2218, 0.4737], ["Ti", 0.5083, 0.1924, 0.6469], ["O", 0.4639, 0.1828, 0.7024], ["O", 0.0776, 0.0537, 0.714], ["O", 0.414, 0.0788, 0.613], ["O", 0.8729, 0.8825, 0.4515], ["O", 0.3457, 0.3989, 0.7748], ["O", 0.1163, 0.1138, 0.9827], ["Mg", 0.4367, 0.8287, 0.6957], ["O", 0.9, 0.1846, 0.671], ["O", 0.6242, 0.5835, 0.6547], ["O", 0.8094, 0.9915, 0.9583], ["O", 0.9549, 0.9916, 0.5654], ["Mg", 0.8034, 0.316, 0.7538], ["O", 0.6946, 0.272, 0.8964], ["O", 0.4465, 0.8371, 0.6338], ["O", 0.6348, 0.2314, 0.7562], ["O", 0.9222, 0.1718, 0.7641], ["Ti", 0.3846, 0.6974, 0.604], ["O", 0.8855, 0.3975, 0.4538], ["Ti", 0.917, 0.635, 0.7361], ["O", 0.1482, 0.6327, 0.9834], ["O", 0.6334, 0.1201, 0.9892], ["Mg", 0.4197, 0.6257, 0.9124], ["O", 0.2434, 0.8675, 0.8012], ["Mg", 0.1724, 0.7741, 0.7477], ["Mg", 0.9483, 0.7868, 0.8294], ["Mg", 0.3611, 0.9688, 0.763], ["Mg", 0.8404, 0.3518, 0.9153], ["O", 0.2019, 0.9813, 0.5392], ["Mg", 0.8473, 0.1187, 0.5333], ["Mg", 0.1483, 0.4447, 0.763], ["O", 0.0343, 0.7491, 0.5378], ["Ti", 0.0798, 0.892, 0.5652], ["Ti", 0.5322, 0.0985, 0.5305], ["O", 0.1168, 0.8048, 0.8653], ["O", 0.3434, 0.1506, 0.7727], ["Ti", 0.9065, 0.0517, 0.7111], ["Ti", 0.9596, 0.7789, 0.6469], ["O", 0.2576, 0.922, 0.9531], ["O", 0.2383, 0.6186, 0.8905], ["O", 0.8464, 0.623, 0.837], ["O", 0.8585, 0.6973, 0.6096], ["Mg", 0.677, 0.2494, 0.8359], ["O", 0.7507, 0.6883, 0.7376], ["O", 0.0774, 0.5586, 0.4625], ["Ti", 0.0714, 0.2489, 0.6702], ["O", 0.081, 0.3907, 0.6402], ["Ti", 0.2741, 0.7267, 0.8426], ["O", 0.9851, 0.7534, 0.9492], ["O", 0.4569, 0.766, 0.9525], ["O", 0.3333, 0.3791, 0.8661], ["O", 0.2737, 0.7528, 0.5693], ["O", 0.4668, 0.2282, 0.952], ["O", 0.9492, 0.2182, 0.8722], ["O", 0.9807, 0.9629, 0.8182], ["Ti", 0.9322, 0.47, 0.8283], ["O", 0.3313, 0.5766, 0.6403], ["O", 0.4843, 0.4362, 0.7119], ["O", 0.9037, 0.8993, 0.6786], ["O", 0.5439, 0.0651, 0.4729], ["Ti", 0.701, 0.9288, 0.8588], ["Mg", 0.3179, 0.2042, 0.8346], ["Mg", 0.6143, 0.0755, 0.7198], ["O", 0.3054, 0.0394, 0.8674], ["Mg", 0.3456, 0.3331, 0.9277], ["O", 0.5747, 0.5287, 0.7804], ["O", 0.0106, 0.6519, 0.684], ["O", 0.5212, 0.9313, 0.7379], ["Mg", 0.3013, 0.3396, 0.514], ["O", 0.762, 0.0738, 0.8347], ["O", 0.4118, 0.2124, 0.542], ["O", 0.7347, 0.5496, 0.5587]]}, "definitions": "The barrier for holes is the channel's valence edge less the insulator's, and that for electrons is the insulator's conduction edge less the channel's. By our own rule, the glass's valence edge passes over one filled level for every 20 anions, which in oxides usually puts it 0.2 to 0.7 eV under the highest, and with nitrogen can put it further. Its conduction edge passes over up to as many empty levels that are spread over fewer than ten atoms.", "run_times": ["r²SCAN and HSE06 on the channel's crystal in our DFT code (8 atoms): 26 s on 16 vCPUs (Intel Xeon).", "melt, quench and vibrations of the glass with PET-MAD, 6 runs (120 atoms): 4,976 to 8,808 s each on 4 vCPUs (AMD EPYC).", "r²SCAN relaxation of the glass in our DFT code, 6 runs (120 atoms): 245 to 860 s each on 16 vCPUs (AMD EPYC, Intel Xeon).", "levels of the glass in our DFT code, once with HSE06 and twice with dielectric-dependent PBE0, 6 runs (120 atoms): 356 to 1,437 s each on 16 vCPUs (AMD EPYC, Intel Xeon).", "melt and quench of the insulator on the channel with PET-MAD, 10 runs (236 atoms): 998 to 1,651 s each on 16 vCPUs (AMD EPYC, Intel Xeon).", "r²SCAN relaxation of the stack in our DFT code, 10 runs (236 atoms): 162 to 454 s each on 16 vCPUs (Intel Xeon)."]}